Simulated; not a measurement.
{"formula": "Ti2NiIr", "space_group": "Fmmm", "property": "electric field gradients and quadrupole couplings", "method": {"name": "r²SCAN", "program": "our DFT code", "known_error": "These runs use's own PAW data, which differ from the ground state's."}, "notes": ["The gradients are for atoms at rest. Vzz is the tensor's principal value of largest size. A coupling is the size of eQVzz/h, for the isotope's tabulated quadrupole moment Q (Stone, IAEA, INDC(NDS)-0833, 2021). A site's number counts its element's sites in the structure's order.", "Spin–orbit coupling is left out, which can move the gradients at and beside Ir. In our tests it moved some heavy elements' by next to nothing, and Bi's in Bi₂Se₃ by over half."], "caution": "Some of these results are doubtful; see the notes after them.", "values": {"sites": {"Ti1": {"Vzz_1e21_V_per_m2": 2.61, "asymmetry": 0.88, "isotope": "49Ti", "quadrupole_coupling_size_MHz": 15.6, "highest_NQR_line_MHz": 3.06}, "Ti2": {"Vzz_1e21_V_per_m2": 2.65, "asymmetry": 0.91, "isotope": "49Ti", "quadrupole_coupling_size_MHz": 15.9, "highest_NQR_line_MHz": 3.09}, "Ni": {"Vzz_1e21_V_per_m2": -2.6, "asymmetry": 0.24, "isotope": "61Ni", "quadrupole_coupling_size_MHz": 10.2, "highest_NQR_line_MHz": 5.14}, "Ir": {"Vzz_1e21_V_per_m2": 3.75, "asymmetry": 0.45, "Vzz_axis": "along a", "isotope": "191Ir", "quadrupole_coupling_size_MHz": 74.1, "highest_NQR_line_MHz": 38.3}}}, "structure": {"cell": {"a": 5.924, "b": 8.74, "c": 8.842}, "sites": [["Ti", "8f", 0.25, 0.25, 0.25], ["Ti", "8g", 0.2368, 0, 0], ["Ni", "8i", 0, 0, 0.2842], ["Ir", "8h", 0, 0.253, 0]], "relaxed_in": "r²SCAN", "starting_structure": "a calculated one from the Alexandria database"}, "ground_state": {"method": "r²SCAN", "program": "our DFT code", "energy_above_hull_meV_per_atom": 48, "magnetic_order": "none"}, "notes_on_the_results": {"notes": ["By Löwdin's projections in our DFT code, Ir's d orbitals hold 7.98 electrons, and dxy + dx²−y² − (dxz + dyz)/2 − dz² is +0.05, with z along the axis of Vzz. These counts move charge from anions to cations, so they compare only between sites with like neighbours, and to about 0.03 electron. A positive imbalance makes Vzz more positive, but uneven p orbitals, which aren't counted, often outweigh it.", "The gradient at Ir is less sure than the known error says.", "The gradient at Ni is less sure than the known error says. In our repeats of gradients over 0.3 × 10²¹ V/m² that passed our other checks, our DFT code's and VASP's sizes differed by over a quarter at 17 of 48 sites of Ni, against 4% of the sites of most other elements.", "At Ti1, Ti2 and Ni, a coarser mesh of k-points may change the gradient by up to a quarter, or by 0.04 × 10²¹ V/m² where it is small.", "Where the asymmetry is near 1, Vzz's sign and axis say little.", "The remaining notes are on the crystal's structure and ground state.", "Another structure of this formula, one from the Materials Project in space group Fm-3m, lies 10 meV per atom below the crystal."]}, "run_times": {"this_property": ["Our DFT code, r²SCAN single point with electric field gradients (8 atoms, 16×16×16 k-mesh): 2.1 min on 4 vCPUs (Intel Xeon).", "Our DFT code, r²SCAN single point with electric field gradients on a coarser k-mesh as a check (8 atoms, 12×12×12 k-mesh): 88 s on 4 vCPUs (Intel Xeon).", "Our DFT code, r²SCAN single point (8 atoms, 768 k-points): 61 s on 4 vCPUs (Intel Xeon).", "Together these used 18 vCPU-minutes."]}}